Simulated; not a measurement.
{"formula": "MgCd3Te4", "space_group": "Amm2", "property": "orbital make-up of the electronic states", "method": {"name": "r²SCAN+rVV10, with Löwdin's projections of the states", "program": "our DFT code", "known_error": "In our tests on 61 crystals, our DFT code and VASP agreed within 0.05 eV on a centre and 1 point on a share nine times in ten, but another choice of orbitals often changes a share by 10 to 60% of itself, and typically moves a centre by 0.1 eV, or by 0.3 for an early metal's d and 0.7 for a metal's p."}, "notes": ["Our DFT code projects the states on free atoms' orbitals, made orthogonal by Löwdin's method, and our own script averages over energy, so counts and shares are approximate.", "A shell's centre is the mean energy of the middle 80% of its filled states, over all its element's atoms, and its marks are the means around their 10% and 90% points. Its count includes its share of the bonds, so a formally empty shell has one too.", "In our tests against measurement (in arXiv:1505.05245 and arXiv:2007.11150), r²SCAN put the d states of Zn and Cd 1.6 to 3.2 eV too high.", "Energies are from the valence-band top, and states are counted down to −17 eV. A shell may have gaps between its marks, so its centre is a mean and needn't be a level. Weight in a distant band can pull a mark far out, and the centre too.", "The shares of the highest filled and the lowest empty state are means over any states that are degenerate with them. Those within 0.3 eV can differ, since a flatter band nearby can outweigh that state.", "These states are calculated without spin–orbit coupling, which would split Te 5p.", "The remaining notes are on the crystal's structure and ground state.", "The gap in r²SCAN+rVV10 is typically 20 to 30% too narrow, by our tests.", "With spin–orbit coupling a gap in r²SCAN+rVV10 is usually too narrow, so it needn't be nearer the real one than the gap without."], "caution": "Some of these results are doubtful; see the notes after them.", "values": {"filled_shells": {"Cd 4d": {"electrons_per_atom": 10.0, "centre_eV": -8.18, "lower_mark_eV": -8.4, "upper_mark_eV": -7.9}, "Te 5s": {"electrons_per_atom": 1.9, "centre_eV": -10.62, "lower_mark_eV": -11.0, "upper_mark_eV": -7.8}, "Te 5p": {"electrons_per_atom": 5.1, "centre_eV": -1.87, "lower_mark_eV": -3.9, "upper_mark_eV": -0.6}}, "shares_within_0.3_eV_of_the_valence_band_top_percent": {"Te 5p": 93, "Cd 4d": 3, "the rest": 3}, "shares_within_0.3_eV_of_the_conduction_band_bottom_percent": {"Te 5s": 24, "Te 5p": 11, "the rest": 65}, "shares_of_the_highest_filled_state_percent": {"Te 5p": 94, "Cd 4d": 4, "the rest": 2}, "shares_of_the_lowest_empty_state_percent": {"Te 5s": 27, "Te 5p": 3, "the rest": 70}}, "structure": {"cell": {"a": 4.599, "b": 9.188, "c": 12.984}, "sites": [["Mg", "2a", 0, 0, 0], ["Cd", "2a", 0, 0, 0.4982], ["Cd", "4e", 0.5, 0.2489, 0.2491], ["Te", "2b", 0.5, 0, 0.1213], ["Te", "2b", 0.5, 0, 0.6239], ["Te", "4d", 0, 0.247, 0.8753]], "relaxed_in": "r²SCAN+rVV10", "starting_structure": "a calculated one, made by putting other elements into a structure from the Materials Project or the Crystallography Open Database and relaxing it with the learned potential PET-OMat"}, "ground_state": {"method": "r²SCAN+rVV10", "program": "our DFT code", "energy_above_hull_meV_per_atom": 2, "magnetic_order": "none"}, "notes_on_the_results": {"notes": ["At the conduction-band bottom the band is so light that few k-points lie near it, so the shares within 0.3 eV of it may be off by 10 points.", "The rest of the states lies in shells that aren't named, such as most elements' outer s, or in no orbital, as between the atoms. At the conduction-band bottom it is so large that the named shells are a poor description. Most metals' empty p shells aren't projected on, so their neighbours' counts and shares take in part of that weight."]}, "run_times": {"this_property": ["Our DFT code, r²SCAN+rVV10 single point with density of states (8 atoms, 96 k-points, 768-point k-mesh for the density of states): 20 s on 16 vCPUs (AMD EPYC)."]}}